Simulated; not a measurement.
{"formula": "Na3TiCl6", "space_group": "P2_1/c", "property": "magnetic ground state among collinear orders", "method": {"name": "r²SCAN+U (U = 1.4 eV on Ti)", "program": "dft", "known_error": "On oxides and halides with a U in our tests, it told rightly whether a magnet has a net moment or is an antiferromagnet in 158 of 184, missed measured ordered moments by 0.3 μB on average, and gave an order to 10 of 11 that really have none. Its competing phases and elements may have used one too. Put on one zero, their energies agreed within 0.13 meV per atom in nine of ten, but about one magnetic run in fifty ended in another state."}, "notes": ["The moments are spins alone, and a site's is that within a sphere whose radius is about 0.4 of its atom's shortest bond.", "In our tests on five chlorides and bromides, the gap in r²SCAN with a U was up to 1.5 eV too narrow.", "A U can give moments to a compound with one d electron that really has none, as it does the metal SrVO₃, and VO₂, whose ions really pair."], "caution": "Some of these results are doubtful; see the notes after them.", "values": {"magnetic_order": "ferromagnetic", "kind_of_order_is_decided_in_this_method": false, "net_moment_μB_per_formula_unit": 1.0, "magnetisation_T": 0.051, "site_moments_μB": {"Ti": 0.84}, "list_of_orders": [{"order": "spins opposed in all of the Ti–Ti pairs at 6.64 Å, all at 6.87 Å and none at 7.08 Å", "energy_meV_per_magnetic_atom": -0.1}, {"order": "spins opposed in all of the Ti–Ti pairs at 6.64 Å, half at 6.87 Å and none at 7.08 Å", "energy_meV_per_magnetic_atom": 0.0}, {"order": "parallel spins", "energy_meV_per_magnetic_atom": 0}, {"order": "spins opposed in all of the Ti–Ti pairs at 6.64 Å, half at 6.87 Å and all at 7.08 Å", "energy_meV_per_magnetic_atom": 0.0}]}, "structure": {"cell": {"a": 6.637, "b": 7.084, "c": 11.769, "beta": 123.78}, "sites": [["Na", "2a", 0, 0, 0], ["Na", "4e", 0.2099, 0.0857, 0.7445], ["Ti", "2d", 0.5, 0, 0.5], ["Cl", "4e", 0.1343, 0.1775, 0.4356], ["Cl", "4e", 0.2665, 0.7074, 0.4295], ["Cl", "4e", 0.4057, 0.0509, 0.2696]], "relaxed_in": "r²SCAN+U (U = 1.4 eV on Ti)", "starting_structure": "a calculated one from the Materials Project"}, "ground_state": {"method": "r²SCAN+U", "program": "dft", "energy_above_hull_meV_per_atom": 2}, "notes_on_the_results": {"notes": ["By their coarse meshes of k-points, the list's energies can be several meV off.", "The lowest orders that were compared lie within 1 meV per magnetic atom of each other, so in this method the crystal would order only below about 10 K, if at all, unless other pairs of spins couple more strongly.", "The magnetic order is undecided, since the lowest states are too close to rank with confidence. One of them has opposed spins and no net moment, and the values are for another.", "No state is clearly lower than this one, of those found from nine collinear starts. The list's distances and energies, per Ti, are from rougher runs with fewer k-points, on the structure relaxed from parallel spins. With the full k-points, and relaxed only where that promised a gain, the best other state lies 0.1 meV per Ti lower. That is so slight that parallel spins are shown by convention. The gap depends on the order: in r²SCAN+U and on the same k-points, another state, with opposed spins and no net moment, has a gap that is 0.12 eV wider. The list leaves out further states, from +0.1 up.", "The electrons with a U may settle in several states, and this is the lowest that a search found in this cell."]}}